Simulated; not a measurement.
{"formula": "Ti5Ga3Al", "space_group": "P6_3/mcm", "property": "barrier to an atom's migration", "of": {"atom": "Ti", "mechanism": "interstitial", "path": "the easiest"}, "method": {"name": "r²SCAN in a supercell, on paths from nudged elastic bands in the learned potential PET-OMat", "program": "The DFT code, with UPET 0.3.1 and ASE 3.30 for the paths", "known_error": ""}, "notes": ["The barrier is the least energy, above the lowest form of one isolated interstitial, at which the hops that were found join into an endless path. The energy to make the interstitial, its binding to other defects, and zero-point motion are left out.", "The supercell has 54 atoms and repeats every 9.5 Å, with the crystal's lattice held. The interstitial is neutral, since the crystal is a metal.", "The potential's own figures and the hops' lengths come from structures that the learned potential PET-OMat relaxed and DFT didn't. The potential was trained on PBE.", "The limiting hop is that of DFT's path, and needn't be the one that sets the potential's own barrier.", "Within one search, any second potential only recalculates the energies, with no atom moved, and its figures aren't given here.", "An element's sites are numbered in the order in which the structure lists them.", "The search follows a limited number of forms and hops, and can miss a lower path.", "Fixed settings of the search for hops, unless a run says otherwise: BFGS relaxes the defect's forms to 0.015 eV/Å or for 150 steps, whichever comes first. Each hop is first relaxed halfway along, in up to 5 of the roomiest ways past the atoms in between. Only hops that may bear on a barrier, and a few more, get a band, by one of those ways. Another way gets one only if its middle lies below that band's top, so a lower way can be missed. A band starts with 5 to 9 images between its ends, and has springs of 1 eV/Å² and the improved tangent. FIRE moves it to 0.3 eV/Å or for 25 steps, and then, with its top image climbing and looser limits for the others, to 0.04 eV/Å or for 80 steps. A band that passes a resting place is split there. A top image that hasn't settled is then moved on its own, by BFGS. A hop is given up if its ends relax to other places, if over 0.12 eV/Å is left on its top image, or if an atom jumps over 2.2 Å between images. In a larger cell BFGS relaxes each form and saddle to 0.01 eV/Å or for 110 steps, with a saddle kept from moving along its unstable mode, or along its band if none is found. It counts as lost there if its fastest atom's distance to one of its 4 nearest neighbours changes by over 0.3 Å. Any band still running 120 minutes into the search is stopped, and so is any relaxation at 180 minutes.", "Fixed settings of the denser bands in PET-OMat: up to 12 hops that still have no saddle, and may decide the easiest path or the barrier that was asked for, get such bands from two starts, and keep the lower. Those have 7 to 35 images between their ends, whatever number the run has set, and springs of 5 eV/Å². FIRE moves them whole for up to 250 steps, and only then do their top images climb, by BFGS. They are given up 220 minutes into the search, and in this potential the search's other two limits on time are 180 minutes longer than usual.", "Fixed settings of DFT's correction of a hop: it takes up to 10 quasi-Newton steps, which start from the potential's force constants and move no atom over 0.2 Å. They end once the next is predicted to change the energy by under 0.02 eV, or 0.06 after the last that is allowed, and that change is added. A saddle whose first forces reach 0.15 eV/Å (rms) is also tested by a step off it, if any step is left.", "The remaining notes are on the crystal's structure and ground state.", "r²SCAN can give a metal moments that are too large, or that the real one lacks, and can choose the wrong order."], "caution": "Some of these results are doubtful; see the notes after them.", "values": {"barrier_eV": 0.34, "path_crosses_the_crystal": "along c", "hops_calculated_in_DFT": [{"between": "form A and form A", "atoms_move_by_Å": [1.5, 1.5], "saddle_above_the_lowest_form_eV": 0.17}, {"between": "form A and form A", "atoms_move_by_Å": [1.5, 1.5], "saddle_above_the_lowest_form_eV": 0.19}, {"between": "form A and form B", "atoms_move_by_Å": [1.06, 0.89], "saddle_above_the_lowest_form_eV": 0.34}, {"between": "form A and form B", "atoms_move_by_Å": [2.05, 1.5, 1.1], "saddle_above_the_lowest_form_eV": 0.38}, {"between": "form B and form B", "only_turns_in_place": true, "atoms_move_by_Å": [1.22, 1.1], "saddle_above_the_lowest_form_eV": 0.47}, {"between": "form A and form A", "atoms_move_by_Å": [1.95, 1.95], "saddle_above_the_lowest_form_eV": 0.5}, {"between": "form A and form B", "atoms_move_by_Å": [1.69, 1.1], "saddle_above_the_lowest_form_eV": 0.5}], "energy_above_the_lowest_form_eV": {"form A": 0.0, "form B": 0.34}, "by_the_learned_potential_alone": {"barrier_without_size_correction_eV": null, "energies_along_the_limiting_hop_without_size_correction_eV": [0.01, 0.03, 0.06, 0.1, 0.15, 0.2, 0.21]}}, "structure": {"cell": {"a": 7.812, "c": 5.422}, "sites": [["Ti", "4d", "1/3", "2/3", 0], ["Ti", "6g", 0.2991, 0, 0.25], ["Ga", "6g", 0.6323, 0, 0.25], ["Al", "2b", 0, 0, 0]], "relaxed_in": "r²SCAN", "starting_structure": "a calculated one from the Alexandria database"}, "ground_state": {"method": "r²SCAN", "program": "dft", "energy_above_hull_meV_per_atom": 43, "magnetic_order": "antiferromagnetic", "kind_of_order_is_decided_in_this_method": false}, "notes_on_the_results": {"notes": ["As the potential relaxes it in this supercell, without DFT, the interstitial can rest in several forms. Form A is at (0.07, 0.43, 0.03), with 2 Ti at 2.27 to 2.41 Å and 3 Ga at 2.40 to 2.71 Å. Form B, which is 0.21 eV higher, is a pair of Ti atoms 2.16 Å apart, in place of one on a site of Ti1.", "The barrier isn't corrected for the strain between the defect and its periodic copies, which is often worth 0.1 eV. The potential's correction, from a cell of 324 atoms (16.5 Å), wasn't applied, since not every form and saddle could be followed into that cell. With the larger cell's energies, the potential's own barrier would go from 0.30 to 0.22 eV. No elastic band was run there, and its forms and saddles were only relaxed again, so one of them may have turned into another.", "In the potential the limiting hop only rises, with no saddle, so its top is the interstitial at its upper end.", "The supercell's net moment is 0.6 μB with the interstitial at rest, and 3.0 at the saddle, where the moving Ti has 0.1. Each was started from one pattern of spins, and other states of the spins or orbitals, which weren't searched, could shift the barrier. Hops that differ only in the spins of their two sites count as one, so another of them may be lower.", "On the potential's interstitial and saddle, r²SCAN found forces of 0.14 eV/Å (rms). Relaxing them in r²SCAN moved atoms by up to 0.12 Å. That took 2 steps for the interstitial and 2 steps for the saddle.", "Of 18 candidate hops, the potential has a finished band for 10. The search dropped 5 of the 18 beforehand, for lying over about 5 eV halfway or for sliding to another resting place. With no correction for the cell's size, it has the limiting hop's top at 0.21 eV. The lowest hop that this calculation left to the potential is one from form A to form A, of 1.01 Å along ⟨1 −1 0⟩, with its top at 0.05 eV. Those with no finished band include one from form A to form B, in which 2 atoms move, by 2.49 and 1.06 Å, whose roughly relaxed middle lies at 0.85 eV.", "Joining hops into one network in all three directions takes 0.47 eV, by a calculation that rests partly on structures which only the potential relaxed.", "The potential's own barrier has no value, since the interstitial's forms shift against each other by 0.22 eV between supercells of 54 and 324 atoms. Taken as they stand, its energies give 0.30 eV in this supercell. PET-OMat takes no spins as input, and learned mostly from parallel ones.", "The remaining notes are on the crystal's structure and ground state.", "The magnetic order is undecided, since the lowest states are too close to rank with confidence."]}, "run_times": {"this_property": ["The learned potential PET-OMat, relaxations and nudged elastic bands for an interstitial's hops, then single points of the smaller cell in MACE-MPA-0 (55 atoms, at least 10 paths, minima and saddles relaxed again with 325 atoms): 16 min on 16 vCPUs (AMD EPYC).", "The learned potential PET-OMat, finite-difference Hessian to precondition DFT's steps, 9 runs (55 atoms): 21 to 35 s each on 4 vCPUs, summing to 4.4 min.", "r²SCAN single point, 26 runs (55 atoms, 54 k-points, spin-polarised): 3.4 to 16 min each on 16 vCPUs, summing to 2.6 h.", "Together these used 46 vCPU-hours."]}}